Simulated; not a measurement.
{"formula": "Sr7SiN6", "space_group": "Pbcn", "property": "refractive index and optical absorption", "method": {"name": "r²SCAN by independent particles, moved to HSE06's gap, without excitons, local fields, phonons or spin–orbit coupling", "program": "dft", "known_error": "In our tests on 54 crystals with direct gaps over 1.2 eV, it missed the refractive index measured below the gap by 3% on average, while Abbe numbers were about a quarter too high, and absorption near the edge was often only half the measured."}, "notes": ["The onsets share the error of HSE06's gap. In our tests on 150 semiconductors to which it gave 1 to 4 eV, HSE06 missed the measured gap by 0.3 eV on average, and was up to about 1 eV too narrow in ionic ones.", "The remaining notes are on the crystal's structure and ground state.", "The gap in r²SCAN is typically 20 to 30% too narrow, by our tests."], "structure": {"cell": {"a": 11.482, "b": 6.543, "c": 13.651}, "sites": [["Sr", "4c", 0, 0.0604, 0.25], ["Sr", "8d", 0.0391, 0.2402, 0.5208], ["Sr", "8d", 0.2055, 0.3871, 0.1271], ["Sr", "8d", 0.2235, 0.3554, 0.875], ["Si", "4c", 0, 0.5723, 0.25], ["N", "8d", 0.0424, 0.4139, 0.351], ["N", "8d", 0.1196, 0.2676, 0.7114], ["N", "8d", 0.1661, 0.0936, 0.0002]], "relaxed_in": "r²SCAN", "starting_structure": "a calculated one from the Materials Project"}, "values": {"refractive_index_at_long_wavelengths": 2.36, "electronic_permittivity": 5.55, "refractive_index_at_589_nm": 2.56, "refractive_index_at_589_nm_by_polarisation": {"along a": 2.56, "along b": 2.54, "along c": 2.56}, "birefringence_at_long_wavelengths": 0.008, "birefringence_at_589_nm": 0.018, "abbe_number": null, "onset_of_direct_absorption_at_1_per_μm_eV": 2.51, "onset_above_band_gap_eV": 0.31, "onset_of_direct_absorption_at_10_per_μm_eV": 3.11, "direct_absorption_at_589_nm_per_μm": 0, "efficiency_of_an_ideal_solar_cell_0.5_μm_thick_by_direct_absorption_percent": 11.9}, "ground_state": {"method": "r²SCAN", "program": "dft", "energy_above_hull_meV_per_atom": 0, "magnetic_order": "none"}, "notes_on_the_results": {"notes": ["Every transition is moved up by 0.51 eV, which makes the least direct gap 2.20 eV, as in HSE06. That is also its band gap.", "The transition across r²SCAN's least direct gap, at Γ, is weak: its Kane energy 2|p|²/m is 0.29 eV, as a mean over polarisations (0.61 along a, 0.00 along b and 0.25 along c). That is summed over the 2 transitions within about 0.03 eV of the lowest. The first transition at that point whose mean Kane energy is 1 eV or more lies 0.50 eV higher.", "Direct absorption that is under 1 per μm, but can still matter in a thick piece, begins at the least direct gap of 2.20 eV.", "Some polarisation reaches 1 per μm at 2.43 eV, and at 2.64 eV all of them do, a spread of 0.22 eV. By axis, it is first reached at 2.45 eV along a, 2.64 eV along b and 2.43 eV along c.", "Up to 9 eV, the mean ε₂, smoothed by 0.1 eV, has peaks of 6.6 at 4.7 eV and 5.5 at 5.7 eV.", "The mean index rises by 0.2062 from 656 to 486 nm, for an Abbe number of 7.6, which doesn't count, since the crystal absorbs at or near those wavelengths.", "Sunlight (AM1.5G) offers 10.7 mA/cm² above the band gap of 2.20 eV, of which a film 500 nm thick on a mirror, with no reflection at its front, absorbs 6.9. With only the radiative loss of a perfect absorber with that gap, a film's efficiency would be 11.9%."]}, "run_times": {"this_property": ["HSE06 single point with band energies (56 atoms, 4 k-points, bands at 7 k-points): 57 s on 32 vCPUs (Intel Xeon).", "r²SCAN single point with independent-particle optics (56 atoms, 24 k-points, 12-point k-mesh for the optics, 549 bands, k·p interpolation between the k-points): 5.0 min on 16 vCPUs (Intel Xeon).", "r²SCAN single point with independent-particle optics (56 atoms, 24 k-points, 1 k-point for the optics, 226 empty bands): 67 s on 16 vCPUs (Intel Xeon).", "Together these used 2.1 vCPU-hours."]}}